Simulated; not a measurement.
{"formula": "Na2ZrSeS2", "space_group": "C2/m", "property": "spin–orbit splittings at the band edges", "method": {"name": "r²SCAN with spin–orbit coupling", "program": "dft", "known_error": "In our tests on 11 semiconductors with no atom heavier than tellurium, r²SCAN's split-off energies were typically 5% under the measured ones (in Carrier and Wei, arXiv:cond-mat/0403409), while its gaps are usually too narrow, and its spin splittings have had only one test against measurement (Sakano et al., arXiv:1205.3005)."}, "notes": ["The bands, and so the gap, were made self-consistent with spin–orbit coupling, with no atom moved.", "The crystal has an inversion, which with time reversal keeps every level twofold, so no band's spins are split.", "Coordinates of k are in the reciprocal axes of the conventional cell.", "The remaining notes are on the crystal's structure and ground state.", "The gap in r²SCAN is typically 20 to 30% too narrow, by our tests."], "structure": {"cell": {"a": 6.728, "b": 11.809, "c": 7.077, "beta": 109.12}, "sites": [["Na", "2a", 0, 0, 0], ["Na", "2d", 0, 0.5, 0.5], ["Na", "4g", 0, 0.3357, 0], ["Zr", "4h", 0, 0.1744, 0.5], ["Se", "4i", 0.221, 0, 0.7291], ["S", "8j", 0.2435, 0.1814, 0.2816]], "relaxed_in": "r²SCAN", "starting_structure": "a calculated one from the Open Quantum Materials Database"}, "values": {"r²SCAN_gap_without_the_coupling_eV": 2.01, "r²SCAN_gap_with_the_coupling_eV": 1.95, "valence_top_at": "Γ", "conduction_bottom_at": "near k = (0.53, 0.33, −0.36)", "valence_split_off_energy_eV": 0.24, "valence_spin_splitting_meV": 0, "valence_spin_splitting_coefficient_α_eV_Å": 0, "conduction_spin_splitting_meV": 0, "conduction_spin_splitting_coefficient_α_eV_Å": 0}, "ground_state": {"method": "r²SCAN", "program": "dft", "energy_above_hull_meV_per_atom": 5, "magnetic_order": "none"}, "notes_on_the_results": {"notes": ["Without the coupling, the valence edge at Γ has three levels within 285 meV. With it, the second pair of levels there lies 140 meV lower than the first, and the third 404 meV lower. That fits one threefold level which the crystal field has split, with a split-off energy of 243 meV, though the levels' orbitals weren't examined.", "Without the coupling, the conduction edge isn't a threefold level that lies clear of the other bands, so it gets no split-off energy."]}, "run_times": {"this_property": ["r²SCAN+SOC single point with band energies (12 atoms, 36 k-points, with a search for the band edges over many further k-points): 13 s on 16 vCPUs (Intel Xeon)."]}}